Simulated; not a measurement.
{"formula": "Ca3IrN3", "space_group": "Cmcm", "property": "Bader charges", "method": {"name": "r²SCAN, with Bader's analysis of the density", "program": "our DFT code", "known_error": "In our tests on over 100 crystals, our DFT code's and VASP's mean charges of an element differed by 0.01 e in the median, and by about 0.3 e at most, in perchlorates, where our DFT code's match a calculation with all the electrons."}, "notes": ["A Bader charge is not an oxidation state: in a salt it's usually smaller, and in an alloy it also counts how the atoms share the space.", "Our own script averages the atoms' charges, and gives any maximum of the density on a bond between two like atoms of a non-metal or metalloid to those atoms.", "Electrons between the atoms, as in an electride, count as an atom's unless the density has a maximum there.", "The values leave out spin–orbit coupling."], "values": {"mean_charges_e": {"Ca": 1.43, "Ir": 0.28, "N": -1.53}, "mean_basin_volumes_Å3": {"Ca": 12.6, "Ir": 23.8, "N": 15.7}}, "structure": {"cell": {"a": 8.499, "b": 10.345, "c": 4.948}, "sites": [["Ca", "4c", 0, 0.1067, 0.25], ["Ca", "8g", 0.2136, 0.3841, 0.25], ["Ir", "4c", 0, 0.6953, 0.25], ["N", "4c", 0, 0.8798, 0.25], ["N", "8g", 0.2061, 0.6213, 0.25]], "relaxed_in": "r²SCAN", "starting_structure": "a calculated one from the Open Quantum Materials Database"}, "ground_state": {"method": "r²SCAN", "program": "our DFT code", "energy_above_hull_meV_per_atom": 0, "magnetic_order": "none"}, "run_times": {"this_property": ["Our DFT code, r²SCAN single point with Bader charges (14 atoms, 432 k-points): 10 s on 16 vCPUs (AMD EPYC)."]}}